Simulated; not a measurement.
{"formula": "LaAg2Au2", "space_group": "I4/mmm", "property": "relaxed structure and formation energy", "method": {"name": "r²SCAN", "program": "dft", "known_error": "On alloys and other crystals with few anions or none in our tests, it missed measured formation enthalpies by 0.05 eV per atom and volumes by 1.5% on average. Its competing phases and elements may have used any of our builds. Put on one zero, their energies agreed within 0.13 meV per atom in nine of ten, but about one magnetic run in fifty ended in another state."}, "notes": ["A learned potential took the relaxation's first steps, and DFT finished it. No distortion of lower symmetry was looked for, except any that an order of spins or orbitals brings, so the crystal may be unstable against one.", "The values with spin–orbit coupling rest on a further run, with no atom moved. All the others leave it out.", "The hull is built from a list of measured and predicted phases of these elements, in the same method. Most of those were relaxed by a learned potential and then loosely by DFT, which in a few left the potential's cell as it was.", "In our tests the cohesive energies of 22 transition metals missed by 0.4 eV per atom on average, and a compound carries its elements' errors in proportion.", "The states at the Fermi level are averaged over about 0.1 eV.", "The formation energy is relative to double hcp La, fcc Ag and fcc Au.", "Our list of phases has no other structure of this formula, so none was compared."], "values": {"formation_energy_eV_per_atom": -0.484, "energy_above_hull_meV_per_atom": 47, "cohesive_energy_eV_per_atom": 3.79, "band_gap_eV": 0.0, "states_at_fermi_level_per_eV_per_atom": 0.39, "unenhanced_sommerfeld_coefficient_mJ_per_K2_per_mol_of_atoms": 0.92, "density_g_per_cm3": 11.23, "volume_Å3_per_atom": 22.13, "magnetic_order": "none", "formation_energy_with_spin_orbit_eV_per_atom": -0.493, "band_gap_with_spin_orbit_eV": 0.0, "states_at_fermi_level_with_spin_orbit_per_eV_per_atom": 0.4, "dimensions_of_bonding": 3, "is_polar": false, "nearest_neighbours_Å": {"Au–Au": 2.77, "Ag–Au": 2.82, "La–Au": 3.2}, "neighbours": {"La": "8 Au at 3.20 Å [distorted cube]", "Ag": "4 Au at 2.82 Å and 4 Ag at 2.88 Å", "Au": "1 Au at 2.77 Å, 4 Ag at 2.82 Å and 4 La at 3.20 Å"}, "shortest_distances_of_other_pairs_Å": {"La–Ag": 3.91}, "lowest_mixture_of_other_formulas": [{"formula": "LaAu2", "space_group": "P6/mmm", "share_of_atoms": 0.6, "formation_energy_eV_per_atom": -0.885, "structure_is_by_analogy": true}, {"formula": "Ag", "share_of_atoms": 0.4}], "energy_above_that_mixture_meV_per_atom": 47}, "structure": {"cell": {"a": 4.074, "c": 13.339}, "sites": [["La", "2a", 0, 0, 0], ["Ag", "4d", 0, 0.5, 0.25], ["Au", "4e", 0, 0, 0.3961]], "relaxed_in": "r²SCAN", "before_relaxation": {"source": "a calculated one from the Alexandria database", "space_group": "I4/mmm", "cell": {"a": 4.091, "c": 13.523}, "sites": [["La", "2a", 0, 0, 0], ["Ag", "4d", 0, 0.5, 0.25], ["Au", "4e", 0, 0, 0.3972]]}}, "notes_on_the_results": {"notes": ["No lower state came from starting with parallel or opposed spins."]}, "run_times": {"relaxation_and_ground_state": ["The learned potential PET-MAD, first guess at the structure, which DFT may not use (5 atoms): 12 s on 4 vCPUs (AMD EPYC).", "r²SCAN single point, 8 runs: from 5 s (5 atoms, 288 k-points, light settings) to 18 s (10 atoms, 144 k-points, spin-polarised, light settings) on 4 vCPUs (AMD EPYC), summing to 75 s.", "r²SCAN single point (10 atoms, 144 k-points, spin-polarised, light settings): 9 s on 16 vCPUs (AMD EPYC).", "r²SCAN relaxation (5 atoms, 400 k-points, 5 steps): 9 s on 4 vCPUs (AMD EPYC).", "r²SCAN single point with band energies (5 atoms, 400 k-points, bands at 184 k-points): 18 s on 4 vCPUs (AMD EPYC).", "r²SCAN single point with density of states (5 atoms, 147 k-points, 1,176-point k-mesh for the density of states): 13 s on 4 vCPUs (AMD EPYC).", "r²SCAN+SOC single point with density of states (5 atoms, 147 k-points, 1,176-point k-mesh for the density of states): 11 s on 16 vCPUs (AMD EPYC).", "Together these used 14 vCPU-minutes."]}}